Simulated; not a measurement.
{"formula": "Ge3SeS2", "space_group": "P2_1/m", "property": "point defect", "of": {"defect": "interstitial H"}, "method": {"name": "DD-RSH-CAM supercell at one k-point, with the atoms held where r²SCAN+rVV10 left them after a search in PBEsol, and corrected for its size", "program": "VASP 6.6.1, with our DFT code for the band gap and the permittivities, and pydefect 0.10.1 for the correction", "known_error": "Hydrogen's levels were 0.13 eV from measured ones on average in eight semiconductors."}, "notes": ["Charges from +1 to −1 were calculated, in a supercell of 72 atoms whose images lie 11.6 Å apart. There, at one mean-value k-point, away from Γ, VASP relaxed 14 defect structures with PBEsol, and then, with r²SCAN+rVV10, the best at each charge that the defect held. A relaxation stops, often at its first step in the second functional, once it is predicted to gain under 4 meV more in the first or 8 meV in the second, and that gain is counted. One that runs out of steps may have up to 50 meV left. The size correction (after Kumagai and Oba) uses a static permittivity of 18 to 32 by axis.", "Only its likeliest places were calculated, so a lower one may have been missed. Only the nearest neighbours are listed, so longer bonds may be left out."], "caution": "The crystal's structure or ground state is in some doubt; see the notes after the results.", "structure": {"cell": {"a": 5.785, "b": 3.664, "c": 12.435, "beta": 98.87}, "sites": [["Ge", "2e", 0.1215, 0.25, 0.1519], ["Ge", "2e", 0.255, 0.25, 0.4931], ["Ge", "2e", 0.3393, 0.25, 0.8312], ["Se", "2e", 0.5227, 0.25, 0.2841], ["S", "2e", 0.7333, 0.25, 0.9491], ["S", "2e", 0.9478, 0.25, 0.6117]], "relaxed_in": "r²SCAN+rVV10", "starting_structure": "a calculated one from the Alexandria database"}, "values": {"host_band_gap_eV": 0.85, "stable_charges": [1, -1], "transition_levels": [{"charges": "+1/-1", "above_valence_band_eV": 0.49, "below_conduction_band_eV": 0.36}]}, "ground_state": {"method": "r²SCAN+rVV10", "program": "our DFT code", "energy_above_hull_meV_per_atom": 64, "magnetic_order": "none"}, "notes_on_the_results": {"notes": ["VASP then ran DD-RSH-CAM on two of the defect's structures and on the perfect cell, with the atoms held. Those are the states that were stable in r²SCAN or might become so, and the hybrid hasn't tested any other charge. The valence-band top is the perfect cell's highest level, moved by r²SCAN's step from its k-point to the true top, and the gap of 0.8 eV is DD-RSH-CAM's by our DFT code. DD-RSH-CAM's share of exact exchange falls from 100% at short range to 8% at long range, which is the inverse of the crystal's electronic permittivity, and is half way between at 0.4 Å.", "As the Fermi level rises through the gap, the defect's charge goes from +1 to −1. (+1/−1) lies 0.49 eV above the valence-band top and 0.36 eV below the conduction-band bottom. It takes more than one electron at once (negative U), and there the charge 0 lies 0.35 eV higher by a hydrogen-like estimate.", "Counting from the valence-band top, the study from r²SCAN+rVV10's energies, in HSE06's gap of 0.9 eV, has (+1/−1) at 0.40 eV. That puts (+1/−1) 0.50 eV below HSE06's conduction-band bottom.", "At a charge of +1, it has 1 S at 1.37 Å, and 2 Ge atoms have moved 0.6 to 0.8 Å away from it. At a charge of −1, it has 2 Ge at 1.73 to 1.76 Å.", "The remaining notes are on the crystal's structure and ground state.", "At its size, the gap in r²SCAN+rVV10 is typically 20 to 40% too narrow, by our tests, and can be under half the real one."]}, "run_times": {"this_property": ["Our DFT code, r²SCAN DFPT permittivity and Born charges with their ground state (12 atoms, 100 k-points, further k-points of its own for the field's response): 72 s on 16 vCPUs (AMD EPYC).", "Our DFT code, RPA@r²SCAN dielectric matrix at one q-point with its ground state (12 atoms, 4 k-points, 1,087 empty bands, 150 eV screening cutoff): 25 s on 16 vCPUs (AMD EPYC).", "Our DFT code, DD-RSH-CAM single point (12 atoms, 70 k-points): 2.9 min on 16 vCPUs (Intel Xeon).", "Our DFT code, DD-RSH-CAM's screened stand-in single point with band energies (12 atoms, 70 k-points, bands at 6 k-points): 3.8 min on 16 vCPUs (Intel Xeon).", "Our DFT code, r²SCAN single point, 2 runs (12 atoms): 9 s (40 k-points) and 20 s (144 k-points) on 4 vCPUs (AMD EPYC).", "Our DFT code, r²SCAN single point with band energies (12 atoms, 100 k-points, bands at 148 k-points): 15 s on 16 vCPUs (AMD EPYC).", "Our DFT code, r²SCAN single point with band energies, 2 runs (12 atoms, 100 k-points): 17 s (bands at 22 k-points) and 17 s (bands at 30 k-points) on 4 vCPUs (AMD EPYC).", "Our DFT code, HSE06 single point with band energies (12 atoms, 70 k-points, bands at 6 k-points): 3.4 min on 16 vCPUs (AMD EPYC).", "Our DFT code, r²SCAN single point with band energies (12 atoms, 70 k-points, bands at 4 k-points): 19 s on 4 vCPUs (AMD EPYC).", "Our DFT code, r²SCAN DFPT Γ-point phonons, permittivity and Born charges with their ground state (12 atoms, 100 k-points, further k-points of its own for the field's response): 1.7 min on 16 vCPUs (AMD EPYC).", "pydefect, finite-size charge corrections, 16 runs: 2 to 4 s each on 4 vCPUs (AMD EPYC), summing to 43 s.", "Its runs, timed or not, include those on the perfect crystal, and the semilocal search for the defect's structures."]}}